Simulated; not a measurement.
{"formula": "ZrSe3", "space_group": "P2_1/m", "property": "relaxed structure and ground state", "method": {"name": "rVV10", "program": "VASP 6.6.1", "in_general": "The crystal is relaxed with density functional theory in VASP, a plane-wave PAW code, using rVV10, a nonlocal van der Waals functional, with spin. DFT starts from a learned potential's guess (PET-MAD or PET-OMat) where that lies near the starting structure, and from the starting structure too where the guess goes far. A few collinear magnetic orders are tried wherever a moment survives, and the relaxation keeps the starting symmetry unless such an order lowers it. All this is at 0 K, for perfectly ordered crystals, without zero-point energy, spin–orbit coupling or a Hubbard U. VASP gives the energies, forces and stresses, and our own optimiser moves the atoms and the cell, with the stress corrected for the finite cutoff."}, "values": {"volume_Å3_per_atom": 24.91, "density_g_per_cm3": 5.47, "formation_energy_eV_per_atom": -1.02, "band_gap_eV": 0.15, "least_direct_gap_eV": 0.47, "magnetic_order": "none"}, "structure": {"cell": {"a": 5.51, "b": 3.81, "c": 9.567, "beta": 97.09}, "sites": [["Zr", "2e", 0.2164, 0.25, 0.3415], ["Se", "2e", 0.0445, 0.25, 0.8271], ["Se", "2e", 0.6088, 0.25, 0.8361], ["Se", "2e", 0.7375, 0.25, 0.4455]], "relaxed_in": "rVV10", "starting_structure": "a measured one from the Crystallography Open Database", "before_relaxation": {"space_group": "P2_1/m", "cell": {"a": 5.41, "b": 3.77, "c": 9.45, "beta": 97.5}, "sites": [["Zr", "2e", 0.215, 0.25, 0.343], ["Se", "2e", 0.045, 0.25, 0.825], ["Se", "2e", 0.612, 0.25, 0.831], ["Se", "2e", 0.736, 0.25, 0.447]]}}, "measured": ["Measured at an unlisted temperature: a = 5.410 Å, b = 3.770 Å, c = 9.450 Å and β = 97.50° (Naturwissenschaften 45, 416, 1958; COD 1538873). The relaxed volume is 4.3% larger. In the measured cell, the relaxed fractional coordinates put every atom within 0.06 Å of its measured place."], "notes_on_the_results": {"notes": ["Relaxed ZrSe₃: space group P2_1/m, 8 atoms in the primitive cell, 24.91 Å³ per atom, 5.47 g/cm³", "Neighbours: Zr has 8 Se at 2.78 to 2.93 Å. Se1 has 1 Se at 2.41 Å and 2 Zr at 2.78 Å. Se2 has 1 Se at 2.41 Å and 2 Zr at 2.80 Å. Se3 has 4 Zr (2 at 2.78, 1 at 2.92 and 1 at 2.93 Å). The shortest Zr–Zr distance is 3.81 Å.", "The strongest bonds, judged by their lengths, form layers, and the shortest contact between those is Se–Se at 3.90 Å.", "Formation energy: −1.020 eV per atom, from hcp Zr (space group P6_3/mmc) and trigonal Se (space group P3_121).", "Magnetism: no moments survive from a start with parallel spins.", "Band gap (rVV10): 0.15 eV, indirect, from Γ to a point near k = (0.5, 0.14, −0.01). The least direct gap is 0.47 eV, at the zone-boundary point k = (0.5, 0, 0). Here k is in the reciprocal axes of the conventional cell."]}, "run_times": {"this_calculation": ["VASP, rVV10 single point, 2 runs (8 atoms): 30 s (24 k-points, spin-polarised, light settings) and 94 s (128 k-points) on 16 vCPUs (Intel Xeon).", "The learned potential PET-OMat, finite-difference Hessian to precondition DFT's relaxation, 2 runs (8 atoms): 12 to 15 s each on 4 vCPUs (AMD EPYC).", "VASP, rVV10 relaxation, 2 runs (8 atoms): 3.5 min (120 k-points, 3 steps) and 3.7 min (48 k-points, 7 steps) on 16 vCPUs (Intel Xeon).", "VASP, rVV10 single point with band energies (8 atoms, 120 k-points, bands at 287 k-points): 3.2 min on 16 vCPUs (AMD EPYC).", "Together these used 3.3 vCPU-hours."]}}